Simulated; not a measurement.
{"formula": "BaMn(SO4)2", "space_group": "R-3", "property": "electronic permittivity and Born charges", "method": {"name": "HSE06 perturbation theory, with the ions held, on the structure from r²SCAN+U (U = 1.7 eV on Mn), in its magnetic order", "program": "dft", "known_error": "In our tests of HSE06 on 15 magnetic insulators, beside four in which it gave no value or didn't finish, the electronic permittivity was typically 6% from the measured one, and no crystal's mean error was much over 10%, except in two compounds of Eu, whose values were 20 and 51% too high."}, "notes": ["The indices and the reflectance, at normal incidence, hold well below the gap and above the vibrations, and the polarisability is by Clausius and Mossotti's relation. A single permittivity is a mean over directions, and the single index and the reflectance follow from the mean electronic permittivity. The principal indices are listed lowest first, and the birefringence is their spread.", "Tensors have x along a and y in the plane of a and b, and a Born tensor is that of the atom at its site's listed position, with a row for each direction of the field. An element's sites are numbered in the structure's order.", "The structure's stability wasn't tested in HSE06.", "The remaining notes are on the crystal's structure and ground state.", "In our tests on oxides of divalent Mn or Ni, the gap in r²SCAN with a U was mostly too narrow, by up to 1.8 eV.", "r²SCAN+U can choose the wrong magnetic order, or give one to a crystal that really has none."], "caution": "The crystal's structure or ground state is in some doubt; see the notes after the results.", "structure": {"cell": {"a": 4.956, "c": 22.233}, "sites": [["Ba", "3a", 0, 0, 0], ["Mn", "3b", 0, 0, 0.5], ["S", "6c", 0, 0, 0.246], ["O", "6c", 0, 0, 0.3129], ["O", "18f", 0.0087, 0.2884, 0.2255]], "relaxed_in": "r²SCAN+U (U = 1.7 eV on Mn)", "starting_structure": "a calculated one from the Alexandria database"}, "values": {"electronic_permittivity": 2.72, "refractive_index": 1.65, "principal_refractive_indices": [1.633, 1.655, 1.655], "birefringence": 0.023, "reflectance_below_the_gap": 0.06, "electronic_polarisability_Å3_per_formula_unit": 13.7, "electronic_permittivity_tensor": [[2.74, 0, 0], [0, 2.74, 0], [0, 0, 2.67]], "born_charges_e": [{"site": "Ba", "mean": 2.7, "tensor": [[2.8, 0.05, 0], [-0.05, 2.8, 0], [0, 0, 2.49]]}, {"site": "Mn", "mean": 2.64, "tensor": [[2.61, -0.31, 0], [0.31, 2.61, 0], [0, 0, 2.69]]}, {"site": "S", "mean": 3.58, "tensor": [[3.66, 0.24, 0], [-0.24, 3.66, 0], [0, 0, 3.41]]}, {"site": "O1", "mean": -1.56, "tensor": [[-1.3, -0.04, 0], [0.04, -1.3, 0], [0, 0, -2.1]]}, {"site": "O2", "mean": -1.56, "tensor": [[-1.27, 0.38, -0.01], [0.42, -2.11, 0.54], [0.01, 0.5, -1.3]]}]}, "ground_state": {"method": "r²SCAN+U", "program": "dft", "energy_above_hull_meV_per_atom": 9, "magnetic_order": "ferromagnetic", "kind_of_order_is_decided_in_this_method": false}, "notes_on_the_results": {"notes": ["The remaining notes are on the crystal's structure and ground state.", "The magnetic order is undecided, since the lowest states are too close to rank with confidence.", "The gap depends on the order: in r²SCAN+U and on the same k-points, another state, with opposed spins and no net moment, has a gap that is 0.26 eV wider."]}, "run_times": {"this_property": ["HSE06 single point (12 atoms, 25 k-points, spin-polarised): 18 s on 16 vCPUs (Intel Xeon).", "HSE06 DFPT permittivity and Born charges with their ground state (12 atoms, 25 k-points, further k-points of its own for the field's response, spin-polarised): 2.5 min on 16 vCPUs (Intel Xeon).", "Together these used 44 vCPU-minutes."]}}